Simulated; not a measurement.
{"formula": "CsSb2F7", "space_group": "C2/c", "property": "Mössbauer parameters", "of": {"nucleus": "121Sb"}, "method": {"name": "r²SCAN", "program": "dft", "known_error": "In our tests its isomer shifts missed 16 measured ones by 0.5 mm/s on average, and its quadrupole couplings missed 83 measured ones of various elements, three of them Sb's, by 10% in the median."}, "notes": ["The parameters are for atoms at rest. Velocities are for the γ ray of 37.13 keV. The coupling is eQVzz, for the ground level's tabulated quadrupole moment Q of −543 mb (Stone, IAEA, INDC(NDS)-0833, 2021).", "The isomer shift is against InSb, from the density at the nucleus by a straight line that is fitted to the measured shifts of 16 sites. In our tests that line put InSb itself at +0.47 mm/s, and not at zero. How well it ranks similar crystals hasn't been tested.", "Spin–orbit coupling is left out, which can move the gradients at and beside Sb. In our tests it moved some heavy elements' by next to nothing, and Bi's in Bi₂Se₃ by over half.", "The remaining notes are on the crystal's structure and ground state.", "The gap of a halide in r²SCAN is typically 25 to 35% too narrow, by our tests."], "caution": "The crystal's structure or ground state is in some doubt; see the notes after the results.", "values": {"sites": {"Sb": {"isomer_shift_mm_per_s": -5.21, "quadrupole_coupling_mm_per_s": 15.62, "Vzz_1e21_V_per_m2": -35.6, "asymmetry": 0.07, "Vzz_axis": "at 50° to its shortest bond (to F)"}}}, "structure": {"cell": {"a": 19.683, "b": 5.411, "c": 7.11, "beta": 83.63}, "sites": [["Cs", "4e", 0, 0.7829, 0.25], ["Sb", "8f", 0.1656, 0.256, 0.2357], ["F", "4c", 0.25, 0.25, 0], ["F", "8f", 0.07, 0.3117, 0.3514], ["F", "8f", 0.1182, 0.1253, 1.0313], ["F", "8f", 0.1606, 0.4064, 0.6473]], "relaxed_in": "r²SCAN", "starting_structure": "a calculated one from the Materials Project"}, "ground_state": {"method": "r²SCAN", "program": "dft", "energy_above_hull_meV_per_atom": 20, "magnetic_order": "none"}, "notes_on_the_results": {"notes": ["By Löwdin's projections, Sb's valence shell holds 1.74 s and 1.53 p electrons, of which the p orbital along the axis of Vzz holds 0.70 electrons, and the two across it 0.41 each on average. These counts move charge from anions to cations, so they compare only between sites with like neighbours, and to about 0.03 electron. In our tests such counts followed large changes of a gradient, but not always those of about 10%. In a few test crystals an s electron was worth about −19 mm/s of shift, and a p electron +1.", "The remaining notes are on the crystal's structure and ground state.", "The crystal's relaxation moved far from the starting structure.", "The crystal lies 20 meV per atom above another structure of this formula, a measured one (COD 4343796) in space group C2/c too but with its atoms arranged differently."]}, "run_times": {"this_property": ["r²SCAN single point with electric field gradients (20 atoms, 120 k-points): 11 s on 16 vCPUs (AMD EPYC).", "r²SCAN single point (20 atoms, 120 k-points): 13 s on 16 vCPUs (AMD EPYC).", "Together these used 6.4 vCPU-minutes."]}}